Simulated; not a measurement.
{"formula": "Cd2SnGeAs4", "space_group": "I-4", "property": "Seebeck coefficient against doping and temperature", "of": {"carriers": "holes"}, "method": {"name": "Boltzmann equation at a constant relaxation time, on r²SCAN's bands with spin–orbit coupling and without rVV10", "program": "The DFT code and BoltzTraP2 26.3.1", "known_error": "In our tests on six undoped semimetals at 300 K, it had the wrong sign in four, and missed the measured coefficients by 9 to 177 μV/K. In later tests with the DFT code on ScAs and WSi₂, whose bands overlap by over 1 eV, it had the right signs, and missed their small coefficients by up to 7 μV/K. In our tests on 18 doped crystals with gaps under 1 eV in r²SCAN, it missed 76 measured coefficients by 24 μV/K in the median, and nine in ten by under 100."}, "notes": ["BoltzTraP2 interpolated the bands from 164 k-points that symmetry leaves distinct, and misses further points near the edges by about 5 meV.", "The undoped values hang on the gap, and the coefficient above all on the assumption that electrons and holes have the same relaxation time.", "Each mass is that of one parabolic band with as many holes and the same conductivity or Seebeck coefficient. Those are of the holes alone, and count the undoped crystal's own among them.", "The values without an axis are for grains of all orientations side by side.", "While one sign of carrier conducts, the coefficient depends on how the relaxation time changes with energy, and not on its length. The second set of values has scattering in proportion to the density of states, which in doped crystals missed measurements by more, nearly always falling short, and sometimes had the wrong sign.", "Doping only moves the Fermi level in the static crystal's bands, which is crude at 10²¹ per cm³. Phonon drag and polarons are left out, and whether the crystal can be so doped or so heated isn't calculated."], "caution": "Some of these results are doubtful; see the notes after them.", "values": {"net_doping_per_cm3": [1e+18, 1e+19, 1e+20, 1e+21], "seebeck_coefficient_microvolt_per_K": {"300 K": [128, 201, 101, 40], "600 K": [-36, 218, 181, 77], "900 K": [-51, 96, 233, 108]}, "seebeck_coefficient_with_scattering_by_density_of_states_microvolt_per_K": {"300 K": [-151, -158, 28, 10], "600 K": [-43, -124, -120, 18], "900 K": [-24, -58, -155, 1]}, "seebeck_coefficient_by_axis_microvolt_per_K": {"a": {"300 K": [131, 227, 100, 41], "600 K": [-34, 231, 181, 78], "900 K": [-52, 103, 235, 109]}, "c": {"300 K": [125, 166, 104, 39], "600 K": [-39, 197, 181, 75], "900 K": [-49, 86, 231, 106]}}, "conductivity_over_relaxation_time_1e18_per_ohm_m_s": {"300 K": [0.17, 0.83, 6.0, 46], "600 K": [0.67, 0.84, 5.7, 45], "900 K": [1.5, 1.4, 5.3, 42]}, "conductivity_over_relaxation_time_by_axis_1e18_per_ohm_m_s": {"a": {"300 K": [0.14, 0.71, 6.0, 44], "600 K": [0.6, 0.77, 5.5, 43], "900 K": [1.4, 1.3, 5.1, 40]}, "c": {"300 K": [0.24, 1.1, 6.1, 50], "600 K": [0.82, 0.97, 6.0, 48], "900 K": [1.8, 1.6, 5.7, 45]}}, "undoped_seebeck_coefficient_microvolt_per_K": {"300 K": -87, "600 K": -71, "900 K": -64}, "undoped_seebeck_coefficient_with_scattering_by_density_of_states_microvolt_per_K": {"300 K": -69, "600 K": -27, "900 K": -20}, "undoped_seebeck_coefficient_by_axis_microvolt_per_K": {"a": {"300 K": -90, "600 K": -72, "900 K": -66}, "c": {"300 K": -83, "600 K": -70, "900 K": -61}}, "undoped_conductivity_over_relaxation_time_1e18_per_ohm_m_s": {"300 K": 0.23, "600 K": 0.78, "900 K": 1.6}, "undoped_conductivity_over_relaxation_time_by_axis_1e18_per_ohm_m_s": {"a": {"300 K": 0.19, "600 K": 0.7, "900 K": 1.5}, "c": {"300 K": 0.29, "600 K": 0.95, "900 K": 1.9}}, "undoped_carriers_of_each_sign_per_cm3": {"300 K": 1.7e+17, "600 K": 1.1e+18, "900 K": 3.4e+18}, "fermi_level_below_the_valence_band_top_eV": {"300 K": [-0.03, 0.03, 0.14, 0.38], "600 K": [-0.13, -0.04, 0.11, 0.36], "900 K": [-0.21, -0.13, 0.06, 0.34]}, "conductivity_mass_in_electron_masses": {"300 K": [0.29, 0.34, 0.47, 0.61], "600 K": [0.43, 0.44, 0.49, 0.63], "900 K": [0.51, 0.51, 0.54, 0.67]}, "seebeck_mass_in_electron_masses": {"300 K": [0.38, 0.47, 0.79, 1.3], "600 K": [0.69, 0.72, 0.89, 1.3], "900 K": [0.91, 0.92, 1.0, 1.3]}, "highest_power_factor_over_relaxation_time_1e10_W_per_m_K2_s": {"300 K": 7.5, "600 K": 27, "900 K": 49}, "doping_at_that_power_factor_per_cm3": {"300 K": 7e+20, "600 K": 8e+20, "900 K": 8e+20}, "seebeck_coefficient_at_that_power_factor_microvolt_per_K": {"300 K": 46, "600 K": 85, "900 K": 120}, "with_a_coefficient_of_at_least_100_microvolt_per_K": {"highest_power_factor_over_relaxation_time_1e10_W_per_m_K2_s": {"300 K": 6.2, "600 K": 26}, "doping_at_that_power_factor_per_cm3": {"300 K": 1e+20, "600 K": 5e+20}, "seebeck_coefficient_at_that_power_factor_microvolt_per_K": {"300 K": 100, "600 K": 102}}, "gap_of_these_bands_eV": 0.02}, "structure": {"cell": {"a": 6.034, "c": 11.614}, "sites": [["Cd", "2a", 0, 0, 0], ["Cd", "2c", 0, 0.5, 0.25], ["Sn", "2b", 0, 0, 0.5], ["Ge", "2d", 0, 0.5, 0.75], ["As", "8g", 0.2337, 0.264, 0.6306]], "relaxed_in": "r²SCAN+rVV10", "starting_structure": "a calculated one from the Materials Project"}, "ground_state": {"method": "r²SCAN+rVV10", "program": "dft", "energy_above_hull_meV_per_atom": 3, "magnetic_order": "none"}, "notes_on_the_results": {"notes": ["The undoped crystal's own electrons and holes change the coefficient by 10 μV/K or more up to 10¹⁸ per cm³ at 300 K, up to 10¹⁹ at 600 K and up to 10²⁰ at 900 K, and the second set's often at heavier doping and lower temperature too. Those values, of which some even have their sign reversed, hang on the gap, and on giving electrons and holes the same relaxation time. r²SCAN usually makes a gap too narrow. HSE06 gives these bands a gap of 0.39 eV.", "The bands have a gap of 0.02 eV, against a gap of 0.09 eV without spin–orbit coupling. A narrow gap or an overlap can change much with the method, and these results with it.", "Within 0.3 eV of their top, the valence bands have maxima at Γ (one valley) and at Γ (one valley, 0.11 eV lower).", "The highest power factor is sought among the dopings of 10¹⁷ to 10²¹ per cm³ that give the coefficient the carriers' own sign, and leave the Fermi level within 0.5 eV of the gap. At 300 and 600 K its coefficient is under 100 μV/K in size, so the carriers' own conduction of heat would leave a poor thermoelectric.", "The remaining notes are on the crystal's structure and ground state.", "In r²SCAN+rVV10, a gap as narrow as this crystal's is often half the real one, or less."]}, "run_times": {"this_property": ["r²SCAN single point, 2 runs (8 atoms): 9 s (4×4×4 k-mesh) and 27 s (432 k-points) on 4 vCPUs (AMD EPYC).", "r²SCAN single point with band energies (8 atoms, 200 k-points, bands at 162 k-points): 14 s on 16 vCPUs (AMD EPYC).", "r²SCAN single point with band energies, 2 runs (8 atoms, 200 k-points, bands at 3 k-points): 14 to 16 s each on 4 vCPUs (AMD EPYC).", "r²SCAN+SOC single point with band energies, 4 runs (8 atoms, 245 k-points): from 14 s (bands at 3 k-points) to 41 s (bands at 77 k-points) on 16 vCPUs (AMD EPYC), summing to 2.0 min.", "BoltzTraP2, band interpolation and Boltzmann transport (8 atoms, 10 bands, 164 irreducible k-points): 12 s on 4 vCPUs (AMD EPYC).", "BoltzTraP2, band interpolation and search for valleys (8 atoms, 10 bands, 164 irreducible k-points): 11 s on 4 vCPUs (AMD EPYC).", "Together these used 42 vCPU-minutes."]}}